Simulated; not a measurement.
{"formula": "RbLiThS3", "space_group": "Cmcm", "property": "barrier to an ion's migration", "of": {"ion": "Li", "charge": 1, "mechanism": "interstitial", "path": "the easiest that leads in all three directions"}, "method": {"name": "r²SCAN+rVV10 in a supercell, on paths from nudged elastic bands in the learned potential PET-MAD", "program": "The DFT code, with UPET 0.3.1 and ASE 3.30 for the paths", "known_error": "For insulators' own interstitials we have compared only four barriers with measurements, and plain r²SCAN was 0.2 to 0.4 eV too low for F in three fluorites, and 0.06 for Ag in AgBr; the highest of those barriers is about 1.0 eV."}, "notes": ["The barrier is the least energy, above the lowest form of one isolated interstitial, at which the hops that were found join into one network in three directions. The energy to make the interstitial, its binding to other defects, and zero-point motion are left out.", "The supercell has 60 atoms and repeats every 10.8 Å, with the crystal's lattice held. The interstitial is made by adding Li⁺, against a uniform background charge, so no polaron goes with it.", "The potential's own figures, the hops' lengths and the size corrections come from structures that the learned potential PET-MAD relaxed and DFT didn't. The potential was trained on r²SCAN, and has no notion of charge.", "Each energy has its own size correction, for the strain between the defect and its periodic copies, which the potential finds in a cell of 240 atoms.", "The search follows a limited number of forms and hops, and can miss a lower path.", "Fixed settings of the search for hops, unless a run says otherwise: BFGS relaxes the defect's forms to 0.015 eV/Å or for 150 steps, whichever comes first. Each hop is first relaxed halfway along, in up to 5 of the roomiest ways past the atoms in between. Only hops that may bear on a barrier, and a few more, get a band, by one of those ways. Another way gets one only if its middle lies below that band's top, so a lower way can be missed. A band starts with 5 to 9 images between its ends, and has springs of 1 eV/Å² and the improved tangent. FIRE moves it to 0.3 eV/Å or for 25 steps, and then, with its top image climbing and looser limits for the others, to 0.04 eV/Å or for 80 steps. A band that passes a resting place is split there. A top image that hasn't settled is then moved on its own, by BFGS. A hop is given up if its ends relax to other places, if over 0.12 eV/Å is left on its top image, or if an atom jumps over 2.2 Å between images. In a larger cell BFGS relaxes each form and saddle to 0.01 eV/Å or for 110 steps, with a saddle kept from moving along its unstable mode, or along its band if none is found. It counts as lost there if its fastest atom's distance to one of its 4 nearest neighbours changes by over 0.3 Å. Any band still running 120 minutes into the search is stopped, and so is any relaxation at 180 minutes.", "Fixed settings of the denser bands in PET-MAD: up to 12 hops that still have no saddle, and may decide the easiest path or the barrier that was asked for, get such bands from two starts, and keep the lower. Those have 7 to 35 images between their ends, whatever number the run has set, and springs of 5 eV/Å². FIRE moves them whole for up to 250 steps, and only then do their top images climb, by BFGS. They are given up 220 minutes into the search, and in this potential the search's other two limits on time are 180 minutes longer than usual.", "Fixed settings of DFT's correction of a hop: it takes up to 10 quasi-Newton steps, which start from the potential's force constants and move no atom over 0.2 Å. They end once the next is predicted to change the energy by under 0.02 eV, or 0.06 after the last that is allowed, and that change is added. A saddle whose first forces reach 0.15 eV/Å (rms) is also tested by a step off it, if any step is left.", "The values leave out spin–orbit coupling.", "The remaining notes are on the crystal's structure and ground state.", "The gap in r²SCAN+rVV10 is typically 20 to 30% too narrow, by our tests."], "caution": "Some of these results are doubtful; see the notes after them.", "values": {"barrier_in_all_three_directions_eV": 1.32, "hops_calculated_in_DFT": [{"between": "two like interstitial sites", "length_Å": 5.48, "direction": "along c", "saddle_above_the_lowest_form_eV": 1.13}, {"between": "two like interstitial sites", "atoms_move_by_Å": [4.98, 4.21], "saddle_above_the_lowest_form_eV": 1.32}, {"between": "two like interstitial sites", "length_Å": 6.08, "direction": "along b", "saddle_above_the_lowest_form_eV": 1.46}], "neighbours_of_the_ion_that_moves_farthest": {"at_the_limiting_saddle": "3 S at 2.25 to 2.55 Å, 1 more S at 2.92 Å and 2 Th at 3.09 to 3.21 Å", "nearest_other_atom_there": "Li at 2.37 Å", "nearest_S_there_had_they_not_moved": "2.10 to 2.68 Å", "nearest_S_when_it_is_on_its_lattice_site": "4 at 2.40 to 2.45 Å"}, "size_correction_in_the_barrier_eV": 0.0, "by_the_learned_potential_alone": {"barrier_in_all_three_directions_eV": 1.32, "energies_along_the_limiting_hop_without_size_correction_eV": [0.0, 0.49, 1.26, 1.11, 1.04, 1.12, 1.32, 1.09, 0.83, 0.95, 0.55, 0.15, 0.01], "limiting_hop_bows_by_Å": 1.1}}, "structure": {"cell": {"a": 4.193, "b": 14.026, "c": 10.802}, "sites": [["Rb", "4c", 0, 0.2603, 0.25], ["Li", "4c", 0, 0.5389, 0.25], ["Th", "4a", 0, 0, 0], ["S", "4c", 0, 0.9479, 0.25], ["S", "8f", 0, 0.3765, 0.5569]], "relaxed_in": "r²SCAN+rVV10", "starting_structure": "a calculated one from the Open Quantum Materials Database"}, "ground_state": {"method": "r²SCAN+rVV10", "program": "dft", "energy_above_hull_meV_per_atom": 0, "magnetic_order": "none"}, "notes_on_the_results": {"notes": ["As the potential relaxes it, without DFT, the interstitial is at (0.00, 0.22, 0.00), with 3 S at 2.31 to 2.42 Å, 3 Rb at 3.17 to 3.63 Å and 1 Th at 3.28 Å.", "For the lowest interstitial and the other saddles, DFT's energy is that of a structure which the potential relaxed and DFT didn't, since DFT's forces on it were already small. The path also needs 1 other kind of hop, with a lower saddle, which this calculation left to the potential.", "In the potential, and before any correction for the cell's size, the limiting hop has a resting place on the way, 0.28 eV below the saddle.", "On the potential's interstitial and saddle, r²SCAN+rVV10 found forces of 0.05 eV/Å (rms). Relaxing the saddle in r²SCAN+rVV10 moved atoms by up to 0.08 Å. That took 1 step for the saddle.", "Of 12 candidate hops, the potential has a finished band for 11. With no correction for the cell's size, it has the limiting hop's top at 1.32 eV. The lowest hops that this calculation left to the potential are one of 2.29 Å, with its top at 0.34 eV; one in which 2 atoms move together, by 4.21 and 4.21 Å, at 1.43 eV; one in which 2 atoms move together, by 4.39 and 4.21 Å, at 1.44 eV by a path that bows 2.1 Å. Those with no finished band include one in which 2 atoms move, by 4.98 and 4.98 Å, whose roughly relaxed middle lies at 2.15 eV.", "The easiest path, which crosses the crystal along a, takes 0.31 eV, by a calculation that rests partly on structures which only the potential relaxed.", "To the potential this lattice is squeezed, with a mean pressure of 1.0 GPa, which can shift its own values.", "In the supercell the potential has 0.34 eV for the saddle that limits its own easiest path, and on the same structures, with no atom moved, a second potential, PET-OMat, has 0.31 eV."]}, "run_times": {"this_property": ["The learned potential PET-MAD, relaxations and nudged elastic bands for an interstitial's hops, then single points of the smaller cell in PET-OMat (61 atoms, at least 11 paths, minima and saddles relaxed again with 241 atoms): 70 min on 16 vCPUs (AMD EPYC).", "The learned potential PET-MAD, finite-difference Hessian to precondition DFT's steps, 4 runs (61 atoms): 33 to 51 s each on 4 vCPUs (AMD EPYC), summing to 2.9 min.", "r²SCAN+rVV10 single point, 5 runs (61 atoms, 1 k-point, charged cell): 25 to 67 s each on 4 vCPUs (Intel Xeon), summing to 3.8 min.", "Together these used 19 vCPU-hours."]}}